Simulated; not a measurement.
{"formula": "(C4H6O6)(C4H4N2)", "space_group": "P1", "property": "relaxed structure and formation energy", "method": {"name": "r²SCAN+rVV10", "program": "dft", "known_error": "On molecular and organic crystals with hydrogen in our tests, none with a Hubbard U, it put 14 formation energies 0.1 eV per atom below their measured enthalpies, and made volumes 5% too small, on average. Its competing phases and elements may have used any of our builds. Put on one zero, their energies agreed within 0.13 meV per atom in nine of ten, but about one magnetic run in fifty ended in another state."}, "notes": ["The hull is built from a list of measured and predicted phases of these elements, in the same method. Most of those were relaxed by a learned potential and then loosely by DFT, which in a few left the potential's cell as it was.", "The formation energy leaves out zero-point energy, which matters with so much hydrogen.", "The cohesive energy is relative to free atoms, and not to free molecules.", "An organic compound can lie far above the hull and still keep, since its bonds change only over high barriers.", "A label such as C1 counts that element's sites, in the structure's order.", "The formation energy is relative to graphite, H₂ molecules, O₂ molecules and N₂ molecules.", "In a crystal of molecules, the gap in r²SCAN+rVV10 was typically 35 to 45% narrower than by G₀W₀ in our tests."], "structure": {"cell": {"a": 4.815, "b": 5.304, "c": 9.377, "alpha": 93.84, "beta": 104.36, "gamma": 96.78}, "sites": [["C", "1a", 0, 0, 0], ["C", "1a", 0.0658, 0.7427, 0.1892], ["C", "1a", 0.3297, 0.3497, 0.5664], ["C", "1a", 0.4354, 0.6485, 0.7988], ["C", "1a", 0.4906, 0.2261, 0.4665], ["C", "1a", 0.5702, 0.494, 0.6984], ["C", "1a", 0.8269, 0.1337, 0.0669], ["C", "1a", 0.8956, 0.8785, 0.2562], ["H", "1a", 0.0446, 0.0458, 0.8962], ["H", "1a", 0.0159, 0.5557, 0.5476], ["H", "1a", 0.1641, 0.5864, 0.2403], ["H", "1a", 0.2081, 0.1956, 0.608], ["H", "1a", 0.2557, 0.6309, 0.9607], ["H", "1a", 0.5841, 0.2155, 0.2794], ["H", "1a", 0.6829, 0.3508, 0.7586], ["H", "1a", 0.6885, 0.8076, 0.6148], ["H", "1a", 0.722, 0.287, 0.0159], ["H", "1a", 0.8534, 0.8335, 0.3604], ["O", "1a", 0.1511, 0.5135, 0.4898], ["O", "1a", 0.3399, 0.5129, 0.8945], ["O", "1a", 0.4203, 0.874, 0.7894], ["O", "1a", 0.4546, 0.3054, 0.3347], ["O", "1a", 0.6512, 0.0698, 0.511], ["O", "1a", 0.773, 0.6557, 0.6492], ["N", "1a", 0.1139, 0.8029, 0.0603], ["N", "1a", 0.7748, 0.0717, 0.1939]], "relaxed_in": "r²SCAN+rVV10", "before_relaxation": {"source": "a measured one from the Crystallography Open Database", "space_group": "P1", "cell": {"a": 4.918, "b": 5.49, "c": 9.532, "alpha": 92.43, "beta": 102.09, "gamma": 94.81}, "sites": [["C", "1a", 0, 0, 0], ["C", "1a", 0.0644, 0.7544, 0.1864], ["C", "1a", 0.3544, 0.3808, 0.5721], ["C", "1a", 0.4443, 0.6613, 0.7963], ["C", "1a", 0.5109, 0.2526, 0.4734], ["C", "1a", 0.5786, 0.5133, 0.695], ["C", "1a", 0.8325, 0.1334, 0.0664], ["C", "1a", 0.9027, 0.8913, 0.2542], ["H", "1a", 0.0352, 0.0462, 0.9122], ["H", "1a", 0.0614, 0.578, 0.5421], ["H", "1a", 0.1425, 0.6217, 0.2311], ["H", "1a", 0.2392, 0.2585, 0.6116], ["H", "1a", 0.2704, 0.608, 0.9411], ["H", "1a", 0.5884, 0.245, 0.2881], ["H", "1a", 0.6807, 0.3897, 0.7496], ["H", "1a", 0.7214, 0.793, 0.6321], ["H", "1a", 0.7519, 0.2641, 0.0206], ["H", "1a", 0.876, 0.8508, 0.3444], ["O", "1a", 0.1829, 0.5443, 0.4961], ["O", "1a", 0.3464, 0.5242, 0.8885], ["O", "1a", 0.4281, 0.8756, 0.7888], ["O", "1a", 0.4648, 0.3201, 0.3408], ["O", "1a", 0.6707, 0.1039, 0.5172], ["O", "1a", 0.7699, 0.6676, 0.6408], ["N", "1a", 0.1116, 0.8074, 0.0586], ["N", "1a", 0.7831, 0.0814, 0.1931]]}}, "values": {"formation_energy_eV_per_atom": -0.509, "energy_above_hull_meV_per_atom": 233, "cohesive_energy_eV_per_atom": 4.81, "band_gap_eV": 3.07, "gap_is_direct": false, "least_direct_gap_eV": 3.22, "density_g_per_cm3": 1.67, "volume_Å3_per_atom": 8.82, "magnetic_order": "none", "dimensions_of_bonding": 0, "is_polar": true, "nearest_neighbours_Å": {"H–O": 0.98, "C–H": 1.08, "C–O": 1.21, "C–N": 1.33}, "neighbours": {"C1, C2, C7 and C8": "1 H at 1.08 Å, 1 N at 1.33 to 1.34 Å and 1 C at 1.39 Å (N–C–C 121°)", "C3 and C6": "1 H at 1.09 to 1.10 Å, 1 O at 1.40 to 1.41 Å and 2 C at 1.52 to 1.55 Å", "C4 and C5": "2 O at 1.21 to 1.32 Å (123 to 125° apart) and 1 C at 1.52 Å", "H1, H3, H4, H7, H9 and H10": "1 C at 1.08 to 1.10 Å", "H2 and H8": "1 O at 0.98 Å, facing 1 O at 1.75 to 1.79 Å (O–H···O 155 to 176°)", "H5 and H6": "1 O at 1.04 Å, facing 1 N at 1.59 Å (O–H···N 177 to 178°)", "O1, O2, O4 and O6": "1 H at 0.98 to 1.04 Å and 1 C at 1.31 to 1.41 Å", "O3 and O5": "1 C at 1.21 to 1.22 Å", "N1 and N2": "2 C at 1.33 to 1.34 Å (118° apart)"}, "lowest_mixture_of_other_formulas": [{"formula": "NH4HCO3", "space_group": "Pccn", "share_of_atoms": 0.769, "formation_energy_eV_per_atom": -0.965, "structure_is_from": "the Materials Project"}, {"formula": "C", "share_of_atoms": 0.231}], "energy_above_that_mixture_meV_per_atom": 233}, "measured": ["Measured at an unlisted temperature: a = 4.918 Å, b = 5.490 Å, c = 9.532 Å, α = 92.43°, β = 102.09° and γ = 94.81° (Braga et al., CrystEngComm, 2011; COD 7205663). The relaxed volume is 8.4% smaller. In the measured cell, the relaxed fractional coordinates put every atom but H within 0.14 Å of its measured place, and every H within 0.28 Å. A measured place of H is often rough, above all where it was found with X-rays, which hardly see H and put it too near the atom that it is bonded to.", "Measured: volume 9.63 Å³/atom (293 K, diffraction)."], "notes_on_the_results": {"notes": ["DFT reaches this structure both by itself and after a learned potential has taken the relaxation's first steps. No distortion of lower symmetry was looked for, except any that an order of spins or orbitals brings, so the crystal may be unstable against one.", "Its volume ends 8% smaller than in the measured structure from which it began. The calculation leaves out thermal and zero-point expansion.", "The strongest bonds, judged by their lengths, form separate C₄H₆O₆ and C₄H₄N₂ groups, and the shortest contact between those is H–N at 1.59 Å. Between atoms other than H it is O–N at 2.62 Å.", "Another structure of this formula, a measured one (COD 2015322) in space group P2_1/c, made of separate C₄H₅O₃N molecules, lies 16 meV per atom below the crystal. That structure has a formation energy of −0.525 eV per atom and 8.6 Å³ per atom, and is listed with 52 atoms in its primitive cell. On its own mesh of k-points, that structure's gap is 5.0 eV in r²SCAN+rVV10.", "No moments survive from a start with parallel spins.", "The band gap is indirect, from the zone-boundary point k = (0, 0.5, −0.5) to the zone-boundary point k = (0.5, 0, 0). The least direct gap lies at a point near k = (0.31, 0.06, −0.66). Here k is in the reciprocal axes of the conventional cell."]}, "run_times": {"relaxation_and_ground_state": ["The learned potential PET-MAD, first guess at the structure, which DFT may not use (26 atoms): 18 s on 4 vCPUs (Intel Xeon).", "r²SCAN+rVV10 single point, 2 runs (26 atoms, 50 k-points, spin-polarised): 11 to 19 s each on 16 vCPUs (Intel Xeon).", "r²SCAN+rVV10 relaxation, 5 runs (26 atoms): from 13 s (50 k-points, 2 steps) to 23 s (196 k-points, 2 steps) on 16 vCPUs, summing to 89 s.", "r²SCAN+rVV10 single point with band energies, 3 runs (26 atoms, 50 k-points): from 8 s (bands at 15 k-points) to 27 s (bands at 68 k-points) on 16 vCPUs, summing to 45 s.", "Together these used 45 vCPU-minutes."]}}